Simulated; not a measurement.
{"formula": "Fe2CoNi5", "space_group": "Pbam", "property": "relaxed structure and formation energy", "method": {"name": "r²SCAN", "program": "dft", "known_error": "On magnetic metals in our tests, it missed measured formation enthalpies by 0.08 eV per atom and volumes by 2% on average. Its competing phases and elements may have used any of our builds. Put on one zero, their energies agreed within 0.13 meV per atom in nine of ten, but about one magnetic run in fifty ended in another state."}, "notes": ["A learned potential took the relaxation's first steps, and DFT finished it. No distortion of lower symmetry was looked for, except any that an order of spins or orbitals brings, so the crystal may be unstable against one.", "The hull is built from a list of measured and predicted phases of these elements, in the same method. Most of those were relaxed by a learned potential and then loosely by DFT, which in a few left the potential's cell as it was.", "In our tests the cohesive energies of 22 transition metals missed by 0.4 eV per atom on average, and a compound carries its elements' errors in proportion.", "The states at the Fermi level are averaged over about 0.1 eV.", "A label such as Ni1 counts that element's sites, in the structure's order.", "The formation energy is relative to ferromagnetic bcc Fe, ferromagnetic fcc Co (lower in r²SCAN than its usual form) and ferromagnetic fcc Ni.", "Our list of phases has no other structure of this formula, so none was compared.", "r²SCAN puts the magnetic metals Cr, Fe and Co too low in energy beside many of their compounds, so one that has been made can seem unstable, most of all where that element is among its competing phases. In our tests, the formation energies of CoSb, Co₂P, Zr₂Co, HfCo₂, FeGe, FeSi and Cr₃Si lay about 0.1 to 0.2 eV per atom above measured ones, but those of Pt's alloys with Cr or Fe (CrPt₃, FePt, FePt₃ and Fe₃Pt) lay about as far below.", "r²SCAN can give a metal moments that are too large, or that the real one lacks, and can choose the wrong order."], "structure": {"cell": {"a": 4.98, "b": 9.967, "c": 3.501}, "sites": [["Fe", "4g", 0.2428, 0.1232, 0], ["Co", "2b", 0, 0, 0.5], ["Ni", "2d", 0, 0.5, 0.5], ["Ni", "4g", 0.2427, 0.3736, 0], ["Ni", "4h", 0.0081, 0.7497, 0.5]], "relaxed_in": "r²SCAN", "before_relaxation": {"source": "a calculated one from the Alexandria database", "space_group": "Pbam", "cell": {"a": 5.016, "b": 10.037, "c": 3.531}, "sites": [["Fe", "4g", 0.2448, 0.1236, 0], ["Co", "2b", 0, 0, 0.5], ["Ni", "2d", 0, 0.5, 0.5], ["Ni", "4g", 0.2463, 0.3748, 0], ["Ni", "4h", 0.0054, 0.7505, 0.5]]}}, "values": {"formation_energy_eV_per_atom": -0.118, "energy_above_hull_meV_per_atom": 10, "cohesive_energy_eV_per_atom": 4.78, "band_gap_eV": 0.0, "states_at_fermi_level_per_eV_per_atom": 0.39, "unenhanced_sommerfeld_coefficient_mJ_per_K2_per_mol_of_atoms": 0.92, "density_g_per_cm3": 8.87, "volume_Å3_per_atom": 10.86, "magnetic_order": "ferromagnetic", "kind_of_order_is_decided_in_this_method": true, "net_moment_μB_per_formula_unit": 11.25, "dimensions_of_bonding": 3, "is_polar": false, "nearest_neighbours_Å": {"Fe–Co": 2.46, "Ni–Ni": 2.47}, "neighbours": {"Fe": "2 Co at 2.46 Å and 10 Ni (7 at 2.49 and 3 at 2.50 Å) [cuboctahedron]", "Co": "4 Fe at 2.46 Å and 8 Ni (4 at 2.49 and 4 at 2.51 Å) [cuboctahedron]", "Ni1": "6 Ni (4 at 2.47 and 2 at 2.49 Å), 2 Co at 2.49 Å and 4 Fe at 2.49 Å [cuboctahedron]", "Ni2": "6 Ni (2 at 2.47 and 4 at 2.48 Å), 4 Fe (3 at 2.49 and 1 at 2.50 Å) and 2 Co at 2.51 Å [cuboctahedron]", "Ni3": "7 Ni (4 at 2.48 and 3 at 2.49 Å), 4 Fe (2 at 2.49 and 2 at 2.50 Å) and 1 Co at 2.49 Å [cuboctahedron]"}, "shortest_distances_of_other_pairs_Å": {"Fe–Fe": 3.45, "Co–Co": 3.5}, "lowest_mixture_of_other_formulas": [{"formula": "FeNi3", "space_group": "Pm-3m", "share_of_atoms": 0.8, "formation_energy_eV_per_atom": -0.13, "structure_is_from": "the Materials Project"}, {"formula": "FeCo", "space_group": "Pm-3m", "share_of_atoms": 0.1, "formation_energy_eV_per_atom": -0.219, "structure_is_from": "the Materials Project"}, {"formula": "Co3Ni", "space_group": "P6_3/mmc", "share_of_atoms": 0.1, "formation_energy_eV_per_atom": -0.021, "structure_is_from": "the Materials Project"}], "energy_above_that_mixture_meV_per_atom": 10}, "notes_on_the_results": {"notes": ["The relaxed crystal is itself among the listed phases, one from Alexandria."]}, "run_times": {"relaxation_and_ground_state": ["The learned potential PET-OMat, first guess at the structure, which DFT may not use (16 atoms): 8 s on 4 vCPUs (Intel Xeon).", "r²SCAN single point, 2 runs (16 atoms): 16 s (252 k-points, light settings) and 17 s (60 k-points, spin-polarised) on 4 vCPUs (AMD EPYC).", "r²SCAN single point, 26 runs (spin-polarised): from 10 s (16 atoms, 252 k-points, light settings) to 2.4 min (32 atoms, 135 k-points, light settings) on 16 vCPUs, summing to 19 min.", "r²SCAN relaxation, 4 runs (spin-polarised, 5 steps): from 31 s (16 atoms, 216 k-points) to 1.9 min (32 atoms, 108 k-points) on 16 vCPUs (AMD EPYC), summing to 3.6 min.", "r²SCAN single point with band energies (16 atoms, 512 k-points, bands at 236 k-points, spin-polarised): 68 s on 16 vCPUs (AMD EPYC).", "Together these used 6.4 vCPU-hours."]}}